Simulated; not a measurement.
{"film": "amorphous MgSiO₃", "gas": "Ne", "method": "Plane-wave PAW DFT in VASP 6.6.1, at Γ, in fixed periodic cells with one neutral molecule or atom of the gas. The learned potential PET-MAD-S 1.6, with D3, proposed the sites and paths, and chose the optimiser's steps. Any structure here was then relaxed on r²SCAN+rVV10's own forces, with a cutoff of 400 eV and VASP's standard PAW datasets for most non-metals. Those settings also gave the vibrations, and leave multiple bonds such as N₂'s about 1% too long. Energies are single points at those structures, with more accurate datasets and a cutoff of 600 eV, in r²SCAN+rVV10, rev-vdW-DF2, PBE0-D3(BJ) and r²SCAN. The last lacks long-range dispersion, and any of them may prefer another site or path than the first's. Spin is assumed to be absent. Energies have no zero-point or thermal term, unless they say so.", "cells": "The film is modelled by 5 periodic cells, with no surface, which were chosen from 8 for a low energy and a wide gap. They were quenched from the melt, with springs to keep hot anions from pairing: 5 by the learned potential NEP89, under 1 GPa, at a median of about 9 K/ps. The learned potential PET-MAD-S 1.6 then annealed each briefly and kept whichever of 210 or more local disturbances lowered it, and r²SCAN+rVV10 relaxed it to zero stress. This case tried 5 of them, with their atoms relaxed again in VASP.", "check_against_measurements": "This case has no verdict of its own. r²SCAN+rVV10's medians, with zero-point energy, were compared with measurements by marks that were set beforehand. For He, Ne, H₂, O₂, Ar and N₂ in plain, melt-quenched amorphous SiO₂ they're 0.07 eV from silica glass's heats of solution on average, and five bind too strongly. That passes the mark of 0.1 eV, but is 64% of their mean size, so it shows little more than that they're small. SiO₂ of ordinary density that was built by bond switching does the same.", "known_errors": "These are in r²SCAN+rVV10, with percentages of the values' mean size. A case's cells scatter by 0.12 eV (33%) on average, as a standard deviation, so a median of five is itself rough. In cells of 22 films, nearly all of light elements, eight k-points, relaxing at the final settings, or single points in a second code (our DFT code) each moved the value by at most 0.006 eV (under 2%) on average, as did eight copies of the cell with one molecule, in the learned potential. A harder search from another seed found a site more than 0.05 eV lower in 1 of 30 cells, by 0.38 eV (57% of that one).", "film_alone": {"atoms_in_a_cell": {"Mg": 22, "O": 66, "Si": 22}, "density_g_per_cm3": 2.81, "median_gap_at_Γ_eV": {"r²SCAN+rVV10": 4.24, "rev-vdW-DF2": 3.65, "PBE0-D3(BJ)": 6.2, "r²SCAN": 4.34}}, "definitions": "A cell's energy of solution is that of moving one molecule or atom from the vacuum to the lowest site found in that cell, and is negative where it binds. The gas has to stay whole, with no new covalent bond, though it may bind to a metal's ion, and H₂O, NH₃, HF and H₂ to any cation. The potential relaxed it from dozens of starts in each cell, and r²SCAN+rVV10 from the lowest few of those. A real film also has rare sites that cells so small lack, which could hold the first of a gas more tightly. The gas's vibrations are harmonic, with the film held. One whose force constant is negative or under 0.05 eV/Å² is listed as soft, and is raised to that wherever it's used. The film's strain energy is that of its atoms as they stand, with the gas taken away, minus the relaxed film's. Two of the film's atoms count as bonded up to 0.33 Å beyond their covalent radii's sum, but not a metal to a metal, Si or Ge, nor two cations that only share an edge. A bond is listed as broken or made only if their distance also changes by more than 0.5 Å.", "cells_with_a_value": 5, "median_energy_of_solution_eV": {"r²SCAN+rVV10": -0.05, "rev-vdW-DF2": 0.07, "PBE0-D3(BJ)": 0.08, "r²SCAN": 0.08}, "methods_with_dispersion_agree": {"on_the_sign": false, "spread_eV": 0.13}, "r²SCAN+rVV10's_median_with_the_gas's_zero-point_energy_eV": -0.02, "by_cell": {"cell 1": {"energy_above_the_free_gas_eV": {"r²SCAN+rVV10": -0.04, "rev-vdW-DF2": 0.07, "PBE0-D3(BJ)": 0.08, "r²SCAN": 0.08}, "r²SCAN+rVV10": {"zero-point_energy_above_the_free_gas's_eV": 0.02, "gas's_wavenumbers_per_cm": [60, 110, 160], "nearest_contacts_Å": "Ne···O 2.68, Ne···O 2.78, Ne···O 2.84, Ne···O 2.85, Ne···Mg 2.87, Ne···O 2.98", "gas's_Bader_charge": -0.04, "from_its_centre_to_the_untouched_film's_nearest_atom_Å": 2.51, "film's_largest_move_Å": "Mg 0.18", "film's_strain_energy_eV": 0.03, "film's_bonds_changed": "none", "film's_atoms_within_4_Å_of_that_centre": "O -0.65 -0.41 -2.57; O -0.63 0.54 2.66; O -0.84 -2.21 1.57; O 2.77 0.63 0.02; Mg -2.06 -0.70 1.87; O 1.07 2.71 0.63; O 1.84 -0.38 2.48; Mg 1.19 -2.18 1.99; Mg -0.41 3.16 -0.61; O -1.42 2.19 -1.94; O -3.20 -1.09 -0.11; Si -1.64 0.88 -2.85; Si 2.60 2.13 0.60; Mg -0.29 2.56 2.29; Mg -2.22 -1.69 -2.04; Si 0.78 0.32 3.46; O -1.72 3.01 0.90; Mg 1.11 -0.39 -3.61; O 1.59 -3.17 -1.40; O -3.11 1.05 2.07"}}, "cell 2": {"energy_above_the_free_gas_eV": {"r²SCAN+rVV10": -0.14, "rev-vdW-DF2": -0.06, "PBE0-D3(BJ)": -0.05, "r²SCAN": -0.03}, "r²SCAN+rVV10": {"zero-point_energy_above_the_free_gas's_eV": 0.01, "gas's_wavenumbers_per_cm": [40, 80, 100], "nearest_contacts_Å": "Ne···O 2.83, Ne···O 2.90, Ne···O 2.94, Ne···Mg 2.98, Ne···O 3.05, Ne···O 3.09", "gas's_Bader_charge": -0.03, "from_its_centre_to_the_untouched_film's_nearest_atom_Å": 2.7, "film's_largest_move_Å": "Mg 1.05", "film's_strain_energy_eV": 0.0, "film's_bonds_changed": {"broken": {"Mg–O": 4}, "made": {"Mg–O": 7}}, "film's_atoms_within_4_Å_of_that_centre": "O 1.06 0.26 -2.61; O -2.36 1.52 0.74; O 1.20 -1.18 2.42; Mg -0.44 -0.36 2.92; O -0.37 1.74 2.48; O -0.85 -2.55 -1.53; O -0.86 -2.96 1.01; Si -1.60 2.58 1.70; Mg 2.37 -2.61 -0.08; O -3.10 0.40 -1.66; Si -3.04 1.76 -0.76; Mg -1.27 -1.49 -3.05; O 2.65 -1.76 -1.77; Si -0.41 -3.61 -0.42; Si 1.97 -1.03 -3.03; O -2.09 2.79 -1.50; Si 1.45 1.79 -3.04; O -3.11 -1.34 2.02"}}, "cell 3": {"energy_above_the_free_gas_eV": {"r²SCAN+rVV10": 0.08, "rev-vdW-DF2": 0.25, "PBE0-D3(BJ)": 0.22, "r²SCAN": 0.21}, "r²SCAN+rVV10": {"zero-point_energy_above_the_free_gas's_eV": 0.02, "gas's_wavenumbers_per_cm": [80, 100, 220], "nearest_contacts_Å": "Ne···O 2.54, Ne···O 2.55, Ne···O 2.74, Ne···Mg 2.80, Ne···O 2.89, Ne···Si 2.95", "gas's_Bader_charge": -0.04, "from_its_centre_to_the_untouched_film's_nearest_atom_Å": 2.33, "film's_largest_move_Å": "O 0.21", "film's_strain_energy_eV": 0.06, "film's_bonds_changed": "none", "film's_atoms_within_4_Å_of_that_centre": "O -1.75 0.28 -1.82; O 2.24 -0.89 0.84; O 0.57 2.03 1.75; Mg -1.44 -2.16 1.05; O -2.77 -0.61 0.53; Si -2.83 0.49 -0.68; O -0.33 2.89 -0.65; Mg 2.30 1.05 1.64; O -1.15 -1.02 2.59; O 0.63 1.14 -2.74; O 0.38 -2.96 0.79; Si -0.73 0.25 -3.08; Si 1.74 -2.35 1.38; Si 0.81 3.14 0.50; O 2.23 2.53 0.00; O -2.77 1.99 -0.12; O -0.25 -1.28 -3.31; Mg -2.76 0.30 2.40; Si -0.50 2.15 3.02; O -1.98 2.05 2.51; Si -1.92 3.29 -0.62; Mg 3.80 -0.85 -0.27"}}, "cell 4": {"energy_above_the_free_gas_eV": {"r²SCAN+rVV10": -0.13, "rev-vdW-DF2": 0.07, "PBE0-D3(BJ)": 0.0, "r²SCAN": -0.01}, "r²SCAN+rVV10": {"zero-point_energy_above_the_free_gas's_eV": 0.02, "gas's_wavenumbers_per_cm": [80, 140, 160], "nearest_contacts_Å": "Ne···Mg 2.49, Ne···O 2.76, Ne···O 2.76, Ne···O 2.77, Ne···O 2.79, Ne···O 2.81", "gas's_Bader_charge": -0.03, "from_its_centre_to_the_untouched_film's_nearest_atom_Å": 2.51, "film's_largest_move_Å": "Mg 0.66", "film's_strain_energy_eV": -0.02, "film's_bonds_changed": {"broken": {"Mg–O": 1}, "made": {"Mg–O": 1}}, "film's_atoms_within_4_Å_of_that_centre": "Mg 2.21 -1.08 -0.39; O -0.63 2.63 -0.57; O -2.34 -1.40 0.42; O 0.85 -2.55 -0.67; O -2.12 1.04 1.48; O 2.68 0.83 0.18; O -0.63 -0.77 -2.74; O 1.89 0.04 -2.34; Mg -0.51 1.44 2.60; O 1.56 0.72 2.51; Si -3.13 -0.09 0.98; O 1.37 -2.00 2.32; Si 0.87 -0.77 -3.34; Si 2.95 1.08 1.74; Si 1.24 -0.71 3.35; Mg 0.13 -3.52 0.99; Si 0.33 3.66 0.22; O 0.30 3.19 1.81; O -0.28 -0.31 3.66; O -2.43 1.60 -2.31; Si -1.40 2.77 -2.05; Si -3.16 -2.27 -0.72; Mg 3.07 2.25 -1.15"}}, "cell 5": {"energy_above_the_free_gas_eV": {"r²SCAN+rVV10": -0.05, "rev-vdW-DF2": 0.11, "PBE0-D3(BJ)": 0.11, "r²SCAN": 0.08}, "r²SCAN+rVV10": {"zero-point_energy_above_the_free_gas's_eV": 0.03, "gas's_wavenumbers_per_cm": [110, 120, 180], "nearest_contacts_Å": "Ne···O 2.71, Ne···O 2.76, Ne···O 2.79, Ne···O 2.80, Ne···O 2.81, Ne···O 2.82", "gas's_Bader_charge": -0.03, "from_its_centre_to_the_untouched_film's_nearest_atom_Å": 2.62, "film's_largest_move_Å": "O 0.09", "film's_strain_energy_eV": 0.01, "film's_bonds_changed": "none", "film's_atoms_within_4_Å_of_that_centre": "O -1.69 1.69 -1.27; O 0.56 2.70 -0.11; O 0.64 -2.71 -0.20; O -1.71 -1.88 -1.18; O 2.20 0.24 -1.73; O 0.22 -1.73 2.21; O -1.59 0.16 2.48; Si 1.36 -2.34 1.22; O 2.56 -1.38 0.85; Si -0.19 -0.39 3.07; O -3.11 -0.06 -0.02; O -0.11 0.06 -3.15; Si -0.56 2.85 -1.26; O 0.99 0.73 2.92; Mg 3.25 0.34 0.53; Si 1.40 -0.50 -3.00; Si -0.76 -3.17 -0.85; Mg 0.51 2.61 2.11; Si -3.05 1.49 -0.44; Si -3.24 -1.59 -0.59; Mg -0.82 -1.85 -3.17; O 1.22 -2.10 -2.93; O 3.30 2.05 -0.33; Mg -2.95 -1.23 2.25; Si 3.14 1.61 -1.86"}}}, "notes_on_the_results": {"doubts": ["At cell 2's lowest site, the film has settled 0.09 eV below its first form, even with the gas taken out, so that energy counts from the settled film."]}, "run_times": ["r²SCAN+rVV10 relaxation and vibrations of the free gas, in VASP (1 atoms): 50 s on 16 vCPUs (AMD EPYC).", "single points in r²SCAN+rVV10, then rev-vdW-DF2, then r²SCAN, then PBE0-D3(BJ), in VASP, 18 runs (1 to 111 atoms): 209 to 1,676 s each on 16 vCPUs (AMD EPYC, Intel Xeon).", "r²SCAN+rVV10 relaxation of the film alone, in VASP, 12 runs (110 atoms): 108 to 1,566 s each on 16 vCPUs (AMD EPYC, Intel Xeon).", "the search for sites and paths with the learned potential PET-MAD-S 1.6, 5 runs (111 atoms): 2,258 to 4,004 s each on 16 vCPUs (AMD EPYC, Intel Xeon).", "r²SCAN+rVV10 relaxation of the gas at a site, in VASP, 16 runs (111 atoms): 134 to 307 s each on 16 vCPUs (AMD EPYC, Intel Xeon).", "r²SCAN+rVV10 search for the saddle at a top, in VASP, 26 runs (111 atoms): 314 to 2,322 s each on 16 vCPUs (AMD EPYC, Intel Xeon).", "r²SCAN+rVV10 relaxations from both sides of the highest top, in VASP, 7 runs (111 atoms): 444 to 2,468 s each on 16 vCPUs (AMD EPYC, Intel Xeon).", "single points in r²SCAN+rVV10, in VASP, 10 runs (110 atoms): 167 to 449 s each on 16 vCPUs (AMD EPYC, Intel Xeon).", "r²SCAN+rVV10 vibrations of the gas in the held film, in VASP, 10 runs (111 atoms): 308 to 507 s each on 16 vCPUs (AMD EPYC, Intel Xeon)."]}